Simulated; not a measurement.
{"formula": "K2Nb3O5Cl7", "space_group": "C2/c", "property": "lattice thermal conductivity", "of": {"temperature_K": 600}, "method": {"name": "the phonons' Boltzmann equation with three-phonon, four-phonon and isotope scattering, and wave-like tunnelling between branches, on forces from r²SCAN", "program": "The DFT code, phono3py 4.13 and FourPhonon 1.3, with our own scripts for the force constants", "known_error": "In our tests near 300 K, some in PBEsol, crystals that were too anharmonic for this method or had imaginary modes came out at 0.3 to 4 times the measured value."}, "notes": ["The crystal is taken as perfectly ordered, and any mixing of its elements on one kind of site, as in a solid solution, would usually lower the conductivity, and greatly if their masses differ widely.", "An element's sites are numbered in the order in which the structure lists them.", "Wavevectors q are in the reciprocal axes of the conventional cell.", "The remaining notes are on the crystal's structure and ground state.", "The gap in r²SCAN is typically 20 to 30% too narrow, by our tests."], "caution": "Some of these results are doubtful; see the notes after them.", "structure": {"cell": {"a": 16.934, "b": 8.829, "c": 11.14, "beta": 112.94}, "sites": [["K", "8f", 0.2004, 0.0387, 0.3569], ["Nb", "4e", 0, 0.4626, 0.25], ["Nb", "8f", 0.0029, 0.2124, 0.9741], ["O", "4a", 0, 0, 0], ["O", "8f", 0.0026, 0.286, 0.1229], ["O", "8f", 0.0018, 0.3989, 0.875], ["Cl", "4e", 0, 0.9124, 0.25], ["Cl", "8f", 0.1526, 0.2134, 0.6324], ["Cl", "8f", 0.1526, 0.4272, 0.3411], ["Cl", "8f", 0.1573, 0.207, 0.0491]], "relaxed_in": "r²SCAN", "starting_structure": "a calculated one from the Materials Project"}, "values": {"conductivity_W_per_m_K": null}, "ground_state": {"method": "r²SCAN", "program": "dft", "energy_above_hull_meV_per_atom": 0, "magnetic_order": "none"}, "notes_on_the_results": {"notes": ["The conductivity isn't settled, since at 600 K the calculated widths of its phonons are on average 33.4% of their frequencies, counting none as over 100%, and we trust this perturbation theory only up to 8%. Without four-phonon scattering, whose calculated rates are unsure once they are so high, the mean width would be 18.5%. The fitted force constants give no imaginary phonon.", "The solution itself came to 0.66 W/(m K), as a mean over directions. That and the figures below may be far off, and count as no values. In our tests, crystals that were too anharmonic mostly came out at 0.4 to 0.9 times their measured conductivities, but CuI at 4 times. The force constants were fitted to the forces in 70 randomly displaced supercells, with Born charges found by perturbation theory with r²SCAN.", "By direction, the solution came to 0.51 W/(m K) along a, 0.81 along b and 0.71 along c, and its principal values are 0.47, 0.71 and 0.81. The lowest lies along the normal to b and c.", "The heat capacity is 1.76 MJ/(m³ K). In displacements as large as classical thermal motion's, the cubic forces are 24% of the harmonic ones. The strongest bonds set that figure, which says little of a loosely held atom. Over all the modes, most of which carry little heat, the phonons' widths are on average 33.4% of their frequencies, and would be 18.5% without four-phonon scattering. Four-phonon collisions make 28% of the scattering of those that carry the heat.", "Half of the heat is carried by phonons below 387 cm⁻¹, and nine tenths below 802, in a spectrum that reaches 953 and whose widest gap runs from 431 to 534. Half is carried by free paths of over 0.50 nm, in modes that hold 3.1% of the heat capacity. Half is carried by phonons that are faster than 2.8 km/s, and half by those that live longer than 0.16 ps. These medians follow whichever modes still carry the heat, so more scattering can raise them.", "By frequency, in steps of 100 cm⁻¹ from zero, the shares of the heat are 10, 11, 12, 19, 2, 4, 8, 23 and 11%, with 1% above 900. By branch, counted from the lowest at each wavevector, the first 6 carry 2, 1, 1, 1, 1 and 1%, and the other 96 together 93%.", "These are the 8 modes with the largest shares of the heat on this mesh of 150 wavevectors, each with its number of equivalent wavevectors, its frequency, speed and lifetime, and their joint share: branch 97 at q = (1/3, 1/5, 0), ×4, 744 cm⁻¹, 22 km/s, 0.15 ps, 5.9%; branch 97 at q = (1/3, 1/5, 1/5), ×4, 758 cm⁻¹, 12 km/s, 0.15 ps, 1.7%; branch 97 at q = (1/3, 0, −1/5), ×2, 772 cm⁻¹, 16 km/s, 0.12 ps, 1.2%; branch 97 at q = (1/3, 1/5, −1/5), ×4, 802 cm⁻¹, 11 km/s, 0.11 ps, 1.2%; branch 97 at q = (2/3, 2/5, 0), ×4, 776 cm⁻¹, 11 km/s, 0.10 ps, 1.0%; branch 97 at q = (2/3, 1/5, −1/5), ×4, 746 cm⁻¹, 8.7 km/s, 0.14 ps, 0.9%; branch 4 at q = (1/3, 0, 0), ×2, 25 cm⁻¹, 3.2 km/s, 0.97 ps, 0.9%; branch 97 at q = (0, 0, 1/5), ×2, 799 cm⁻¹, 12 km/s, 0.14 ps, 0.8%. The modes nearest Γ also stand for the longer waves that the mesh misses, so their shares, and those of the lowest frequencies, depend on the mesh. The four-phonon rates are sampled at random, so the lifetime and share of a mode that is scattered mostly that way can be far off.", "It would be 11% higher without four-phonon scattering, the same with one isotope of each element, and the same by relaxation times, which treat every collision as resisting the flow. Tunnelling between modes gives 77% of it, or 0.51 W/(m K), which is left out of the shares of the heat above. In grains of 100 nm, whose walls scatter every phonon, it is 0.66 W/(m K), or 100% as much. That includes 0.51 W/(m K) of tunnelling, which was calculated again with the walls' scattering added to the modes' widths. Of the heat in those grains, tunnelling aside, half is carried below 387 cm⁻¹ and nine tenths below 802, and the lowest three branches carry 4%. With tunnelling, the conductivity within such a grain is 0.51 W/(m K) along a, 0.81 along b and 0.71 along c. Tunnelling isn't calculated again for the mean values without four-phonon scattering and with one isotope of each element, but is held at 0.51 W/(m K).", "By the fitted force constants, the lowest optical mode at Γ is 15 cm⁻¹, with 49% of its kinetic energy on K and 42% on Cl (17% on Cl2 and 10% on Cl1); and the lowest mode of the waves that double the cell, at q = (0, 0, 1/2), is 17 cm⁻¹, with 45% of its kinetic energy on K, 33% on Cl (13% on Cl2) and 18% on Nb (11% on Nb2). Under 40 cm⁻¹ the fit can be off by tens of cm⁻¹, and can hide a weak instability. A mode can be low because its atoms are heavy, so these shares needn't show which atom is held most loosely.", "At 600 K its phonons are strongly damped. Heat then also shifts their frequencies, which is left out, and can change the value by a third or more.", "In its harmonic spectrum, by frozen waves, a mode at Γ or on the zone's boundary is too soft, beside the calculation's noise, to be sure of its frequency or that it's real."]}, "run_times": {"this_property": ["Drawing of randomly displaced supercells: 3 s on 4 vCPUs (AMD EPYC).", "r²SCAN single point, 74 runs: from 9 s (136 atoms, 1 k-point) to 96 s (170 atoms, 4 k-points) on 16 vCPUs, summing to 30 min.", "r²SCAN DFPT permittivity and Born charges with their ground state (34 atoms, 3×3×3 k-mesh, further k-points of its own for the field's response): 6 s on one H100 GPU.", "phono3py and FourPhonon, phonon Boltzmann transport with three-phonon scattering and randomly sampled four-phonon processes, after a fit of force constants to given forces (34 atoms, 150 three-phonon q-points): 12 min on 16 vCPUs (Intel Xeon).", "Together these used 11 vCPU-hours and 6 s of an H100."]}}